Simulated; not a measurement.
{"formula": "AgAuTe4", "space_group": "P2/c", "property": "relaxed structure and ground state", "method": {"name": "revPBE+D3", "program": "dft", "in_general": "The crystal is relaxed with density functional theory in a plane-wave PAW code, using revPBE+D3, with spin. That is revPBE, a GGA functional, with the D3(BJ) correction for dispersion forces. DFT starts from a learned potential's guess (PET-MAD or PET-OMat) where that lies near the starting structure, and from the starting structure too where the guess goes far. A few collinear magnetic orders are tried wherever a moment survives, and the relaxation keeps the starting symmetry unless such an order lowers it. All this is at 0 K, for perfectly ordered crystals, without zero-point energy, spin–orbit coupling or a Hubbard U."}, "structure": {"cell": {"a": 8.769, "b": 4.285, "c": 10.052, "beta": 124.43}, "sites": [["Ag", "2e", 0, 0.007, 0.25], ["Au", "2b", 0.5, 0.5, 0], ["Te", "4g", 0.1903, 0.4848, 0.1968], ["Te", "4g", 0.3161, 0.0582, 0.0544]], "relaxed_in": "revPBE+D3", "starting_structure": "a measured one from the Crystallography Open Database", "before_relaxation": {"space_group": "P2/c", "cell": {"a": 8.864, "b": 4.478, "c": 10.178, "beta": 124.44}, "sites": [["Ag", "2e", 0, 0.0182, 0.25], ["Au", "2b", 0.5, 0.5, 0], ["Te", "4g", 0.2014, 0.4722, 0.2011], ["Te", "4g", 0.3089, 0.0955, 0.0455]]}}, "values": {"volume_Å3_per_atom": 25.96, "density_g_per_cm3": 8.69, "formation_energy_eV_per_atom": -0.038, "band_gap_eV": 0.0, "magnetic_order": "none"}, "measured": ["Measured at an unlisted temperature: a = 8.864 Å, b = 4.478 Å, c = 10.178 Å and β = 124.44° (TMPM. Tschermaks Mineralogische und Petrographische Mitteilungen 33, 203, 1984; COD 1509207). The relaxed volume is 6.5% smaller. In the measured cell, the relaxed fractional coordinates put every atom within 0.19 Å of its measured place. One Te atom's nearest Te in the measured crystal lies at 2.82 Å, and in the relaxed one those two lie 2.90 Å apart. Either the calculation or the measurement may be at fault, since published coordinates are often much less sure than the cell."], "notes_on_the_results": {"notes": ["Relaxed AgAuTe₄: space group P2/c, 12 atoms in the primitive cell, 25.96 Å³ per atom, 8.69 g/cm³", "Neighbours: Ag has 6 Te (2 at 2.74, 2 at 2.88 and 2 at 3.01 Å) [AgTe₆ octahedron, angles 79 to 101°]. Au has 6 Te (2 at 2.70, 2 at 2.74 and 2 at 3.10 Å). Te1 has 1 Au at 2.70 Å, 2 Ag at 2.88 and 3.01 Å and 1 Te at 2.90 Å. Te2 has 2 Au at 2.74 and 3.10 Å, 1 Ag at 2.74 Å and 1 Te at 2.90 Å.", "Formation energy: −0.038 eV per atom, from fcc Ag (space group Fm-3m), fcc Au (space group Fm-3m) and trigonal Te (space group P3_121).", "Magnetism: no moments. No lower state came from starting with parallel spins.", "Band gap (revPBE+D3): none, so it is a metal. The density of states at the Fermi level, averaged over about 0.1 eV, is 0.31 per eV per atom."]}, "run_times": {"this_calculation": ["revPBE+D3 single point, 4 runs (12 atoms): from 8 s (96 k-points, light settings) to 13 s (96 k-points, spin-polarised, light settings) on 4 vCPUs (AMD EPYC), summing to 43 s.", "revPBE+D3 single point (12 atoms, 300 k-points): 10 s on 16 vCPUs (AMD EPYC).", "revPBE+D3 relaxation, 2 runs (12 atoms): 13 s (120 k-points, 7 steps) and 48 s (112 k-points, 9 steps) on 16 vCPUs.", "revPBE+D3 single point with band energies (12 atoms, 144 k-points, bands at 216 k-points): 16 s on 16 vCPUs (AMD EPYC).", "s-dftd3, D3 dispersion energies at several volumes (12 atoms): 1 s on 4 vCPUs (Intel Xeon).", "Together these used 26 vCPU-minutes."]}}